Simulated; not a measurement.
{"formula": "SrTi8S16", "space_group": "P-3m1", "property": "electric field gradients and quadrupole couplings", "method": {"name": "r²SCAN+rVV10", "program": "dft", "known_error": "In our tests on 74 crystals, 83 quadrupole couplings of various elements lay typically 10% from the measured ones, and within 25% four times in five, though small ones can be far off."}, "notes": ["The gradients are for atoms at rest. Vzz is the tensor's principal value of largest size. A coupling is the size of eQVzz/h, for the isotope's tabulated quadrupole moment Q (Stone, IAEA, INDC(NDS)-0833, 2021). A site's number counts its element's sites in the structure's order."], "caution": "Some of these results are doubtful; see the notes after them.", "values": {"sites": {"Sr": {"Vzz_1e21_V_per_m2": -7.76, "asymmetry": 0.0, "isotope": "87Sr", "quadrupole_coupling_size_MHz": 57.2, "highest_NQR_line_MHz": 9.54}, "Ti1": {"Vzz_1e21_V_per_m2": -2.02, "asymmetry": 0.0, "Vzz_axis": "along c", "isotope": "49Ti", "quadrupole_coupling_size_MHz": 12.1, "highest_NQR_line_MHz": 2.59}, "Ti2": {"Vzz_1e21_V_per_m2": -2.13, "asymmetry": 0.15, "Vzz_axis": "at 58° to its shortest bond (to S)", "isotope": "49Ti", "quadrupole_coupling_size_MHz": 12.7, "highest_NQR_line_MHz": 2.72}, "S1": {"Vzz_1e21_V_per_m2": -1.7, "asymmetry": 0.0, "isotope": "33S", "quadrupole_coupling_size_MHz": 2.86, "highest_NQR_line_MHz": 1.43}, "S2": {"Vzz_1e21_V_per_m2": -0.58, "asymmetry": 0.0, "isotope": "33S", "quadrupole_coupling_size_MHz": 0.971, "highest_NQR_line_MHz": 0.485}, "S3": {"Vzz_1e21_V_per_m2": -0.45, "asymmetry": 0.37, "isotope": "33S", "quadrupole_coupling_size_MHz": 0.757, "highest_NQR_line_MHz": 0.387}, "S4": {"Vzz_1e21_V_per_m2": -1.49, "asymmetry": 0.65, "isotope": "33S", "quadrupole_coupling_size_MHz": 2.5, "highest_NQR_line_MHz": 1.34}}}, "structure": {"cell": {"a": 6.826, "c": 12.973}, "sites": [["Sr", "1a", 0, 0, 0], ["Ti", "2c", 0, 0, 0.2838], ["Ti", "6i", 0.4981, 0.5019, 0.2802], ["S", "2d", "1/3", "2/3", 0.1681], ["S", "2d", "1/3", "2/3", 0.6144], ["S", "6i", 0.1671, 0.8329, 0.3884], ["S", "6i", 0.1673, 0.8327, 0.831]], "relaxed_in": "r²SCAN+rVV10", "starting_structure": "a guess, made by putting other elements into another crystal's structure, and relaxing or resizing it with learned potentials"}, "ground_state": {"method": "r²SCAN+rVV10", "program": "dft", "energy_above_hull_meV_per_atom": 0, "magnetic_order": "none"}, "notes_on_the_results": {"notes": ["At Sr, S1, S2, S3 and S4, a coarser mesh of k-points may change the gradient by up to a quarter, or by 0.04 × 10²¹ V/m² where it is small."]}, "run_times": {"this_property": ["r²SCAN+rVV10 single point with electric field gradients, 2 runs (25 atoms): 15 s (243 k-points) and 15 s (144 k-points) on 16 vCPUs (AMD EPYC)."]}}